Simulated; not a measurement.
{"material": "amorphous Si₅₆Ca₄₄ oxynitride with 18% N", "nominal_atomic_percent": {"Ca": 18.1, "N": 10.6, "O": 48.27, "Si": 23.03}, "how_its_cells_were_made": "The learned potential PET-MAD-S 1.6 cooled 6 melts of about 97 atoms (starting temperature 3700 to 4200 K) at 82 to 92 K/ps, with its pressure corrected to DFT's, to 45% of their starting temperature, and then to 300 K in a few ps. VASP, in r²SCAN+rVV10 without spin, then relaxed each glass's atoms and volume at 0 K. Springs kept the hot anions from pairing. So fast a quench leaves more disorder than a real glass has, and the composition may really crystallise or unmix.", "cell": "Number 5 of 6. One cell's values scatter about the glass's.", "atoms_in_the_cell": {"Ca": 18, "N": 10, "O": 47, "Si": 22}, "structure": {"method": "A learned potential's quench, last relaxed in r²SCAN+rVV10 by our DFT code.", "cubic_cell_side_angstrom": 10.991, "positions_angstrom": {"Ca": [[9.89, 1.44, 8.68], [9.21, 0.8, 5.55], [6.63, 5.34, 7.57], [0.15, 6.34, 0.07], [1.46, 0.32, 0.33], [2.39, 5.54, 8.99], [8.04, 1.35, 1.61], [0.65, 6.99, 4.05], [5.56, 3.69, 4.29], [6.1, 6.54, 3.43], [1.56, 3.61, 5.9], [6.19, 10.78, 4.15], [4.11, 10.66, 8.46], [3.56, 9.16, 2.55], [1.78, 3.25, 1.58], [5.6, 4.72, 0.02], [0.73, 8.9, 8.35], [6.57, 1.86, 9.62]], "N": [[4.91, 9.98, 6.26], [9.95, 6.01, 2.6], [2.95, 10.78, 4.52], [9.47, 3.24, 1.86], [9.42, 8.07, 0.58], [6.02, 7.49, 7.17], [9.95, 4.44, 10.24], [10.92, 10.89, 4.27], [3.56, 2.37, 5.73], [7.59, 5.86, 0.09]], "O": [[7.62, 9.55, 6.25], [3.09, 8.13, 5.01], [0.27, 6.54, 8.55], [7.99, 3.92, 6.3], [3.88, 7.64, 0.68], [5.12, 10.82, 2.04], [1.71, 10.32, 2.28], [6.95, 1.84, 5.1], [3.35, 6.82, 7.22], [5.9, 2.2, 0.97], [1.86, 7.69, 10.05], [9.88, 3.94, 4.36], [2.22, 6.99, 2.49], [9.83, 10.51, 7.36], [1.97, 5.72, 5.27], [8.85, 1.97, 10.57], [1.87, 1.8, 3.61], [6.1, 8.48, 4.47], [2.94, 3.88, 7.68], [2.36, 5.26, 0.45], [7.52, 4.7, 3.37], [3.26, 1.71, 0.99], [8.37, 10.89, 3.48], [10.39, 2.76, 6.61], [4.47, 1.86, 8.48], [4.24, 8.39, 9.11], [2.32, 9.79, 7.07], [8.2, 10.42, 10.96], [3.05, 10.03, 10.56], [9.69, 7.94, 7.05], [6.08, 10.7, 9.45], [4.52, 1.91, 3.3], [8.15, 9.04, 8.82], [8.62, 5.99, 8.51], [10.1, 10.59, 1.58], [4.83, 5.84, 9.06], [4.64, 5.75, 5.03], [9.89, 8.59, 3.3], [0.42, 2.34, 0.09], [5.67, 3.38, 6.85], [10.77, 10.15, 10.09], [10.14, 5.45, 6.4], [7.19, 4.01, 9.37], [4.52, 5.49, 1.98], [7.62, 7.6, 2.15], [7.79, 1.63, 7.62], [6.62, 8.4, 10.8]], "Si": [[7.07, 2.54, 6.53], [3.34, 1.47, 4.4], [3.32, 9.65, 5.81], [9.27, 7.48, 2.28], [1.45, 0.11, 3.66], [7.71, 7.43, 0.47], [8.78, 9.29, 7.35], [3.34, 6.54, 5.58], [8.4, 4.99, 9.9], [4.71, 7.18, 8.13], [9.1, 4.5, 2.92], [6.08, 8.77, 6.09], [9.83, 10.26, 3.19], [9.94, 6.44, 7.69], [9.58, 3.99, 5.93], [3.2, 6.27, 1.44], [4.68, 1.34, 1.66], [9.69, 9.76, 0.22], [3.22, 8.46, 10.39], [7.14, 9.67, 9.93], [9.92, 3.06, 0.24], [4.08, 2.82, 7.26]]}}, "density": {"method": "The volume that VASP's r²SCAN+rVV10 gave after the learned potential's quench.", "known_error": "It was 4% from the measured density (root mean square) in 45 oxide glasses and dense films.", "g_per_cm3": 2.79}, "thermal_conductivity": {"method": "Calculated by the harmonic theory of Allen and Feldman, in r²SCAN+rVV10 without spin, by our plane-wave PAW DFT code. That relaxed the cell's atoms again at its volume, to 0.003 eV/Å, and found its force constants by perturbation theory, at 500 eV and Γ. They were interpolated to 4×4×4 wavevectors, with the long-ranged forces of the Born charges. A mode's diffusivity sums its couplings to the others by the heat flux, and we gave that sum's delta function a Gaussian's standard deviation of 1.3 meV, which is four spacings of the lower half of the modes. The modes have Bose–Einstein statistics, and the structure is frozen at every temperature. Anharmonicity, the long free paths of sound waves, any electrons' heat and a film's interfaces are left out.", "known_error": "It usually reads low, and it failed its check on films. For about 55 bulk oxide glasses at room temperature, it gave a median 0.8 of the measured value, and 0.65 to 1.1 for eight in ten. About a quarter of those were measured as diffusivities, which we multiplied by our own heat capacities. For 19 oxide and nitride films the median was 0.8 too, but that range was 0.5 to 1.6, and it predicted the changes between one laboratory's films no better than assuming none. In–Zn and In–Ga–Zn oxides read 0.45 to 0.75, and no oxide of Hf or Zr could be checked. Other temperatures are nearly unchecked, and the cold values can be much lower still, as Si₃N₄'s was at 100 K.", "cautions": ["Some of these results are doubtful; see the notes after them."], "at_300_k_w_per_m_k": 0.823, "along_x_y_and_z_at_300_k_w_per_m_k": [0.784, 0.864, 0.822], "by_temperature_w_per_m_k": {"100 K": 0.455, "150 K": 0.612, "200 K": 0.71, "250 K": 0.776, "300 K": 0.823, "400 K": 0.885, "500 K": 0.921, "600 K": 0.945}, "notes_on_the_results": {"cautions": ["In this cell, some interpolated modes away from Γ are imaginary, and are left out."]}}, "dielectric_response": {"method": "Perturbation theory in r²SCAN+rVV10 by our DFT code, on a shifted 2×2×2 mesh, with the ions' part from the harmonic modes at Γ. One soft mode can dominate that part in a cell.", "known_error": "These weren't themselves checked against measurements. In 356 oxide cells both constants were a median 2% above those of a method in VASP, whose static constant erred by about 25% against measured oxides. That one was 1.6 to 1.8 times too high for five of nine films with much La or Zr, and only 0.4 to 0.6 of the four highest measured constants, those of Nb₂O₅, SrTa₂O₆, LaLuO₃ and a bismuth borate.", "electronic_dielectric_constant": 2.88, "static_dielectric_constant": 9.35, "mean_born_charges_e": {"Ca": 2.36, "N": -2.15, "O": -1.85, "Si": 2.99}}, "run_times": ["r²SCAN+rVV10 relaxation, perturbation theory with a field and Allen–Feldman sums in our DFT code (97 atoms): 396 s on 16 vCPUs (AMD EPYC)."]}